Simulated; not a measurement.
{"formula": "Ag6TaVSe8", "space_group": "P-4m2", "property": "electric field gradients and quadrupole couplings", "method": {"name": "r²SCAN+rVV10", "program": "dft", "known_error": "In our tests on 74 crystals, 83 quadrupole couplings of various elements lay typically 10% from the measured ones, and within 25% four times in five, though small ones can be far off."}, "notes": ["The gradients are for atoms at rest. Vzz is the tensor's principal value of largest size. A coupling is the size of eQVzz/h, for the isotope's tabulated quadrupole moment Q (Stone, IAEA, INDC(NDS)-0833, 2021). A site's number counts its element's sites in the structure's order.", "Spin–orbit coupling is left out, which can move the gradients at and beside Ta. In our tests it moved some heavy elements' by next to nothing, and Bi's in Bi₂Se₃ by over half.", "The remaining notes are on the crystal's structure and ground state.", "r²SCAN+rVV10 puts Cu's and Ag's filled d levels too high, so such a compound's gap is typically 0.6 to 1.1 eV too narrow, and can close."], "values": {"sites": {"Ag1": {"Vzz_1e21_V_per_m2": -4.09, "asymmetry": 0.0}, "Ag2": {"Vzz_1e21_V_per_m2": -4.27, "asymmetry": 0.0}, "Ag3": {"Vzz_1e21_V_per_m2": -4.2, "asymmetry": 0.11}, "Ta": {"Vzz_1e21_V_per_m2": -0.45, "asymmetry": 0.0, "isotope": "181Ta", "quadrupole_coupling_size_MHz": 34.3, "highest_NQR_line_MHz": 7.35}, "V": {"Vzz_1e21_V_per_m2": 0.115, "asymmetry": 0.0, "Vzz_axis": "along c", "isotope": "51V", "quadrupole_coupling_size_MHz": 0.144, "highest_NQR_line_MHz": 0.031}, "Se1": {"Vzz_1e21_V_per_m2": 0.41, "asymmetry": 0.19}, "Se2": {"Vzz_1e21_V_per_m2": -4.6, "asymmetry": 0.04}}}, "structure": {"cell": {"a": 8.651, "c": 6.121}, "sites": [["Ag", "1a", 0, 0, 0], ["Ag", "1b", 0.5, 0.5, 0], ["Ag", "4i", 0.2489, 0.2489, 0.5], ["Ta", "1c", 0.5, 0.5, 0.5], ["V", "1d", 0, 0, 0.5], ["Se", "4j", 0.2249, 0, 0.2743], ["Se", "4k", 0.2661, 0.5, 0.2669]], "relaxed_in": "r²SCAN+rVV10", "starting_structure": "a guess, made by putting other elements into another crystal's structure, and relaxing or resizing it with learned potentials"}, "ground_state": {"method": "r²SCAN+rVV10", "program": "dft", "energy_above_hull_meV_per_atom": 44, "magnetic_order": "none"}, "notes_on_the_results": {"notes": ["By Löwdin's projections, V's d orbitals hold 3.83 electrons, and dxy + dx²−y² − (dxz + dyz)/2 − dz² is +0.01, with z along the axis of Vzz. These counts move charge from anions to cations, so they compare only between sites with like neighbours, and to about 0.03 electron. A positive imbalance makes Vzz more positive, but uneven p orbitals, which aren't counted, often outweigh it."]}, "run_times": {"this_property": ["r²SCAN+rVV10 single point with electric field gradients (16 atoms, 90 k-points): 49 s on 4 vCPUs (AMD EPYC).", "r²SCAN+rVV10 single point (16 atoms, 90 k-points): 72 s on 4 vCPUs (AMD EPYC).", "Together these used 8.1 vCPU-minutes."]}}